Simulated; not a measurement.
{"formula": "Au8In2Ge", "space_group": "Immm", "property": "electric field gradients and quadrupole couplings", "method": {"name": "r²SCAN", "program": "dft", "known_error": "These runs use's own PAW data, which differ from the ground state's."}, "notes": ["The gradients are for atoms at rest. Vzz is the tensor's principal value of largest size. A coupling is the size of eQVzz/h, for the isotope's tabulated quadrupole moment Q (Stone, IAEA, INDC(NDS)-0833, 2021). A site's number counts its element's sites in the structure's order.", "Spin–orbit coupling is left out, which can move the gradients at and beside Au and In. In our tests it moved some heavy elements' by next to nothing, and Bi's in Bi₂Se₃ by over half."], "caution": "Some of these results are doubtful; see the notes after them.", "structure": {"cell": {"a": 4.034, "b": 8.769, "c": 11.864}, "sites": [["Au", "4g", 0, 0.2471, 0], ["Au", "4i", 0, 0, 0.1674], ["Au", "8l", 0, 0.2363, 0.3348], ["In", "4j", 0.5, 0, 0.3534], ["Ge", "2b", 0, 0.5, 0.5]], "relaxed_in": "r²SCAN", "starting_structure": "a calculated one from the Alexandria database"}, "values": {"sites": {"Au1": {"Vzz_1e21_V_per_m2": 6.84, "asymmetry": 0.74, "Vzz_axis": "along b", "isotope": "197Au", "quadrupole_coupling_size_MHz": 90.5, "highest_NQR_line_MHz": 49.2}, "Au2": {"Vzz_1e21_V_per_m2": 11.0, "asymmetry": 0.76, "Vzz_axis": "along a", "isotope": "197Au", "quadrupole_coupling_size_MHz": 146, "highest_NQR_line_MHz": 79.6}, "Au3": {"Vzz_1e21_V_per_m2": 9.76, "asymmetry": 0.17, "Vzz_axis": "at 77° to its shortest bond (to Au)", "isotope": "197Au", "quadrupole_coupling_size_MHz": 129, "highest_NQR_line_MHz": 64.8}, "In": {"Vzz_1e21_V_per_m2": -6.72, "asymmetry": 0.34, "isotope": "115In", "quadrupole_coupling_size_MHz": 125, "highest_NQR_line_MHz": 20.7}, "Ge": {"Vzz_1e21_V_per_m2": 5.27, "asymmetry": 0.06, "isotope": "73Ge", "quadrupole_coupling_size_MHz": 25.0, "highest_NQR_line_MHz": 4.16}}}, "ground_state": {"method": "r²SCAN", "program": "dft", "energy_above_hull_meV_per_atom": 59, "magnetic_order": "none"}, "notes_on_the_results": {"notes": ["By Löwdin's projections in the DFT code, Au1's d orbitals hold 9.69 electrons, and dxy + dx²−y² − (dxz + dyz)/2 − dz² is +0.02, with z along the axis of Vzz; Au2's d orbitals hold 9.71 electrons, and dxy + dx²−y² − (dxz + dyz)/2 − dz² is +0.01, with z along the axis of Vzz; Au3's d orbitals hold 9.72 electrons, and dxy + dx²−y² − (dxz + dyz)/2 − dz² is −0.01, with z along the axis of Vzz. These counts move charge from anions to cations, so they compare only between sites with like neighbours, and to about 0.03 electron. A positive imbalance makes Vzz more positive, but uneven p orbitals, which aren't counted, often outweigh it.", "The gradient at Au1, Au2 and Au3 is less sure than the known error says. Those of linear gold(I) were 11 to 38% too small, and those of square-planar gold(III) up to 1.9 mm/s off, most of all where the measured one is near zero.", "At In and Ge, a coarser mesh of k-points may change the gradient by up to a quarter, or by 0.04 × 10²¹ V/m² where it is small."]}, "run_times": {"this_property": ["r²SCAN single point with electric field gradients (11 atoms, 1,080 k-points): 3.4 min on 4 vCPUs (Intel Xeon).", "r²SCAN single point with electric field gradients on a coarser k-mesh as a check (11 atoms, 432 k-points): 17 s on 4 vCPUs (AMD EPYC).", "r²SCAN single point (11 atoms, 384 k-points): 61 s on 4 vCPUs (Intel Xeon).", "Together these used 19 vCPU-minutes."]}}